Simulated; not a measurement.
{"formula": "HgTe", "space_group": "Fm-3m", "property": "phonon-limited electrical resistivity", "method": {"name": "An attempt at harmonic phonons and their coupling to the electrons by linear response in PBEsol, with spin–orbit coupling, and then at the Boltzmann equation, whose result our own script scales to the converged plasma energy", "program": "dft"}, "notes": ["The second relaxation and the linear response have no dispersion forces.", "The second relaxation has no spin–orbit coupling.", "It's in PBEsol since the DFT code's linear response in r²SCAN doesn't take spin–orbit coupling.", "The remaining notes are on the crystal's structure and ground state.", "A real form can lie above another if it is made at high pressure or temperature. DFT can also misrank two forms, as r²SCAN puts rutile above anatase, and hcp Co above bcc."], "caution": "Some of these results are doubtful; see the notes after them.", "values": {"resistivity_300K_microohm_cm": null}, "structure": {"cell": {"a": 6.045}, "sites": [["Hg", "4a", 0, 0, 0], ["Te", "4b", 0.5, 0.5, 0.5]], "relaxed_in": "r²SCAN+rVV10", "starting_structure": "a calculated one from the Materials Project"}, "ground_state": {"method": "r²SCAN+rVV10", "program": "dft", "energy_above_hull_meV_per_atom": 94, "magnetic_order": "none"}, "notes_on_the_results": {"notes": ["No value is given. In PBEsol it has an imaginary harmonic phonon, of 2.7i meV at q = (0.33, 0.33, 0) in the reciprocal axes of the cell that is given. The crystal may distort, or be held by its atoms' own motion, or the functional may be wrong. A mode this small can also come from too few k-points. In that phonon, Te has 95% of the atoms' mean square displacement. Of the mean square motion between Te and its nearest neighbours (Hg), 37% is along the bonds and the rest across them. The run stops at the first phonon past about 2.5i meV, so any that it hadn't reached may be more strongly imaginary. There were 4 runs, in which the phonons' mesh, the k-points and the Fermi surface's mesh stood for supercells of the following widths. At 13, 38 and 102 Å, some phonons came out imaginary between the calculated wavevectors. At 17, 34 and 110 Å, the same happened. At 21, 42 and 110 Å, some phonons came out imaginary between the calculated wavevectors, and λ was 1.03. At 25, 51 and 110 Å, a calculated phonon was imaginary, at 2.7i meV. The last run that gave numbers is the one at 21, 42 and 110 Å.", "The run's numbers follow all the same. They may be far off.", "The DFT code relaxed the crystal again in PBEsol, where its volume is 2.1% smaller. Linear response gave its harmonic phonons and their coupling to the electrons, with spin–orbit coupling, on a mesh that stands for a supercell 21 Å wide. The electrons' smearing of 0.4 eV, with which the phonons were calculated, can hide a weak charge-density wave. For the sums over the Fermi surface, the phonons and their coupling were interpolated onto a much denser mesh.", "By the Boltzmann equation, phonons give a perfect crystal 36.2 μΩ cm at 300 K.", "Carriers, in PBEsol: a plasma energy of 6.52 eV, 0.55 states per eV per atom at the Fermi level, and a root mean square speed of 0.89 × 10⁶ m/s.", "Scattering: λ = 1.03, and λ_tr = 1.48 with each collision counted by how much it turns the current. Half of λ_tr comes from phonons under 5.3 meV. The lifetime, by Drude's formula, is 3.18 fs.", "In μΩ cm, the resistivity is 1207 λ_tr over the square of the plasma energy in eV, times 0.99 for how fully 300 K excites the phonons, and times 0.87 for the rest: the current favours the states that scatter least, and the bands change within kT of the Fermi level. With only the temperature and the phonons' excitation changed, as in Ziman's formula, it rises by 0.338% per K at 300 K, and falls to 8.5 μΩ cm at 77 K, where that formula errs high. Half of the resistivity at 77 K comes from phonons under 5.1 meV.", "The mean free path, weighted by the current, is 3.42 nm. A square wire 8 nm wide along an edge of the cubic cell would have 45.1 μΩ cm, if its walls scatter every electron diffusely. Wires in other directions may differ: in our two tests on cubic metals, they gave up to 7% more in NiAl, and about twice as much in ReO₃.", "By Drude's formula, the resistivity is scaled from the plasma energy on the Fermi surface's mesh to the converged one. The mean free path isn't scaled, and its change with the mesh isn't given. With an eighth of the points on the mesh for the Fermi surface, the resistivity comes out 2% higher, and the wire's differs by 3%. The full mesh's density of states is within 3% of the converged one. These numbers are from the run at 21, 42 and 110 Å. The usual correction of the interpolated phonons, from the Fermi surface's mesh, couldn't be had, so they are interpolated plainly, which can put λ a fifth or more off.", "The remaining notes are on the crystal's structure and ground state.", "The crystal lies 94 meV per atom above another structure of this formula, a measured one (COD 1537778) in space group F-43m."], "on_the_method": {"known_error": "In our tests on 16 heavy metals it gave 0.6 to 1.3 times the measured resistivities, and typically 0.85 times. Those runs had passed the checks that this one failed."}}, "run_times": {"this_property": ["PBEsol single point (2 atoms, 6×6×6 k-mesh): 5 s on 4 vCPUs (AMD EPYC).", "PBEsol relaxation, 2 runs (2 atoms, 4 steps): 7 s (12×12×12 k-mesh) and 9 s (16×16×16 k-mesh) on 4 vCPUs (AMD EPYC).", "PBEsol+SOC DFPT electron–phonon coupling with its ground state, Boltzmann resistivity and Eliashberg equations, stopped early after an imaginary phonon (2 atoms, 9×9×9 k-mesh, 3×3×3 q-mesh): 5.7 min on 16 vCPUs (AMD EPYC).", "PBEsol+SOC DFPT electron–phonon coupling with its ground state, Boltzmann resistivity and Eliashberg equations, stopped early after an imaginary phonon, 2 runs (2 atoms): 7.4 min (8×8×8 k-mesh, 4×4×4 q-mesh) and 12 min (12×12×12 k-mesh, 6×6×6 q-mesh) on 60 vCPUs (Intel Xeon).", "PBEsol+SOC DFPT electron–phonon coupling with its ground state, Boltzmann resistivity and Eliashberg equations (2 atoms, 10×10×10 k-mesh, 5×5×5 q-mesh, 26×26×26 fine k- and q-mesh): 22 min on 60 vCPUs (Intel Xeon).", "Together these used 42 vCPU-hours."]}}